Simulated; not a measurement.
{"formula": "Sr4As3", "space_group": "Pbam", "property": "orbital make-up of the electronic states", "method": {"name": "r²SCAN+rVV10, with Löwdin's projections of the states", "program": "our DFT code", "known_error": "In our tests on 61 crystals, our DFT code and VASP agreed within 0.05 eV on a centre and 1 point on a share nine times in ten, but another choice of orbitals often changes a share by 10 to 60% of itself, and typically moves a centre by 0.1 eV, or by 0.3 for an early metal's d and 0.7 for a metal's p."}, "notes": ["Our DFT code projects the states on free atoms' orbitals, made orthogonal by Löwdin's method, and our own script averages over energy, so counts and shares are approximate.", "A shell's centre is the mean energy of the middle 80% of its filled states, over all its element's atoms, and its marks are the means around their 10% and 90% points. Its count includes its share of the bonds, so a formally empty shell has one too.", "Energies are from the valence-band top, and states are counted down to −17 eV. A shell may have gaps between its marks, so its centre is a mean and needn't be a level. Weight in a distant band can pull a mark far out, and the centre too.", "The shares of the highest filled and the lowest empty state are means over any states that are degenerate with them. Those within 0.3 eV can differ, since a flatter band nearby can outweigh that state.", "The rest of the states lies in shells that aren't named, such as most elements' outer s, or in no orbital, as between the atoms. Most metals' empty p shells aren't projected on, so their neighbours' counts and shares take in part of that weight.", "The empty d shell of Sr is projected on for the shares, and not for the counts.", "The d shell of Sr is wide enough to take in part of the neighbours' states, so its weight in the filled states can be too high."], "caution": "The crystal's structure or ground state is in some doubt; see the notes after the results.", "values": {"filled_shells": {"As 4s": {"electrons_per_atom": 1.8, "centre_eV": -9.36, "lower_mark_eV": -11.1, "upper_mark_eV": -8.6}, "As 4p": {"electrons_per_atom": 4.8, "centre_eV": -1.37, "lower_mark_eV": -2.9, "upper_mark_eV": -0.5}}, "shares_within_0.3_eV_of_the_valence_band_top_percent": {"As 4p": 76, "Sr 4d": 21, "the rest": 3}, "shares_within_0.3_eV_of_the_conduction_band_bottom_percent": {"Sr 4d": 45, "As 4p": 39, "As 4s": 7, "the rest": 9}, "shares_of_the_highest_filled_state_percent": {"As 4p": 82, "Sr 4d": 14, "the rest": 3}, "shares_of_the_lowest_empty_state_percent": {"Sr 4d": 47, "As 4p": 36, "As 4s": 8, "the rest": 9}}, "structure": {"cell": {"a": 12.158, "b": 12.76, "c": 10.953}, "sites": [["Sr", "4e", 0, 0, 0.1843], ["Sr", "4g", 0.1024, 0.2933, 0], ["Sr", "4g", 0.226, 0.5779, 0], ["Sr", "4h", 0.1241, 0.1339, 0.5], ["Sr", "8i", 0.0951, 0.7357, 0.2757], ["Sr", "8i", 0.1745, 0.4333, 0.3221], ["As", "4f", 0, 0.5, 0.1162], ["As", "4g", 0.1391, 0.8578, 0], ["As", "4h", 0.0375, 0.592, 0.5], ["As", "4h", 0.1358, 0.8863, 0.5], ["As", "8i", 0.1628, 0.1772, 0.2341]], "relaxed_in": "r²SCAN+rVV10", "starting_structure": "a measured one from the Crystallography Open Database"}, "ground_state": {"method": "r²SCAN+rVV10", "program": "our DFT code", "energy_above_hull_meV_per_atom": 0, "magnetic_order": "none"}, "notes_on_the_results": {"notes": ["The remaining notes are on the crystal's structure and ground state.", "An estimate puts this formula's other structure higher. It rests on a stored DFT result in ABINIT's r²SCAN, shifted by a fit to the scale of our DFT code's r²SCAN+rVV10. Only the shift depends on a structure that a learned potential relaxed.", "At its size, the gap in r²SCAN+rVV10 is typically 20 to 40% too narrow, by our tests, and can be under half the real one."]}, "run_times": {"this_property": ["Our DFT code, r²SCAN+rVV10 single point with density of states, 2 runs (56 atoms, 3×3×3 k-mesh, 5×5×5 k-mesh for the density of states): 7.1 to 7.9 min each on 16 vCPUs (AMD EPYC).", "Of these, the runs added for the analysis of the shells (methods run: r²SCAN+rVV10) used 1.9 vCPU-hours.", "Of these, the runs added for the analysis of the band edges (methods run: r²SCAN+rVV10) used 2.1 vCPU-hours.", "A calculation may also rest on runs that weren't added for it."]}}